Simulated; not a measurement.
{"property": "formation energy and charge levels of a defect in a 2D semiconductor or insulator", "host": "monolayer PtSe₂ (1T)", "formula": "PtSe2", "defect": "the atoms of SH on a site of Se", "symbol": "SH_Se", "series": ["Groups on a site of Se, in monolayer PtSe₂, with what is put in changing", "Monolayers with SH on the site of an anion, with the host changing"], "method": "Plane-wave PAW DFT in our DFT code, on a free-standing monolayer that repeats only in its plane, with no symmetry and no vibrations. r²SCAN+rVV10 made 77 rough relaxations in a cell of 36 sites at one k-point, from different sites, remade bonds, random moves and net spins, and from the lowest neutral shapes among 120 relaxations in the learned potential PET-MAD and in another. r²SCAN+rVV10 relaxed the lowest few at each charge in the main cell of 75 sites at Γ, and HSE06, which has no dispersion here, relaxed the lowest few of those, and each charge's shape at the next. r²SCAN+rVV10 also tried HSE06's lowest. rev-vdW-DF2 relaxed only r²SCAN+rVV10's lowest, or failing that HSE06's. Each of these three functionals has its own lattice, which is held. Forces were brought under 0.025 eV/Å. The charges from −2 to +2 were tried. The screened hybrid is a single point on HSE06's structure. It is r²SCAN with a share of exact exchange that follows the sheet's calculated screening, from 6% at short range to 100% at long range. Spin–orbit coupling is only in the values that name it, which are single points with any moment along the normal. Each listed charge's lowest state in the main cell was tested by our DFT code's search for lower electronic states. A charged cell is corrected to a lone defect by our own form of the dielectric-slab correction (after Komsa and others, Phys. Rev. X 4, 031044), with r²SCAN+rVV10's static polarisabilities and the far atoms' potentials.", "lab_check_and_known_error": "This kind missed its lab check for levels, sites and ionisation energies, and passed it for the type of doping. The levels were measured by tunnelling in Mo and W dichalcogenides on substrates, while these sheets are free, and are themselves uncertain by 0.1 to 0.35 eV. With spin–orbit shifts added, HSE06's one-electron levels missed 21 measured depths by 0.30 eV on average (14% of the gap, against a mark of 10%), mostly by being shallower, and ordered 87% of clearly different pairs rightly. Its charge transition levels missed 12 by 0.29 eV (15%), the screened hybrid's by 0.27 (14%), and both ordered only 55% rightly. HSE06 had the measured type of doping in 24 of 26 cases, and the site, shape or spin in 10 of 14, some of them measured on thicker crystals, and two hosts' ionisation energies missed by 3% on average. Before doubtful measurements were set aside those were 25 of 29, 10 of 15 and, for three hosts, 6%. No formation energy was checked against a measurement. In r²SCAN+rVV10, and mostly in Mo and W dichalcogenides, a cell about twice as large moved formation energies and levels by 0.02 eV on average (under 1% of the mean energy or gap), though a shallow carrier's can move by 0.2. In that functional VASP repeated 49 formation energies to 0.02 eV on average (0.7% of their mean size), and 99 levels to under 0.01 eV (0.3% of the gap). In 59 cases from across this kind, a search with three times the starts found an HSE06 state that was over 0.1 eV lower (4% of a typical gap) at 10 of 195 charges, by up to 0.85 eV, though at none in a Mo or W dichalcogenide.", "definitions": "A defect counts as named while its guests stay near their sites and no other atom leaves its own by most of a bond. Other defects of the same atoms, such as swaps, weren't searched in full. Charge transition levels are thermodynamic, between the lowest shapes and spins found at each charge, and include the weakly screened energy of charging a sheet in vacuum. Of the band gaps, only the screened hybrid's and G₀W₀'s have that energy too, so a level just beyond another method's edge (a negative depth) can be inside a free sheet's gap. The screened hybrid's depths can be a few tenths of an eV too large, as its gap is mostly wider than G₀W₀'s and lacks spin–orbit coupling. A substrate or a dielectric would narrow the gap, and make donors and acceptors shallower. A carrier spreads over the cell if its mean weight on the outer half of the atoms is over 60% of that on all. A charge that is only such a carrier isn't counted, and a method that doesn't hold a charge has no value for its levels. A defect that is positive at mid-gap acts as a donor, and one that is negative as an acceptor, while a neutral one may still be a deep trap. There two charges are given where a level lies within 0.1 eV, and a neutral defect's spread carrier counts as given up. The screening length is 2π times the in-plane polarisability. One-electron levels are Kohn–Sham eigenvalues above that method's valence band, aligned by the far atoms with no charge correction. They're among the ten bands on either side of the last filled one, less those that spread over the cell. Without spin or spin–orbit coupling each holds two electrons. HSE06's solid reservoirs have r²SCAN+rVV10's cells, which are scaled to its own minimum unless they hold layers, chains or molecules. In a limit that is rich in one of the host's elements, the monolayer sets the other's, and no further compound is considered. A method in which the monolayer is unstable against its elements has no such limits. Heights count from the bent sheet, and nearest atoms are in Å from the defect's middle, with z along the normal. Moments are Hirshfeld's. A small v is a vacancy.", "notes": ["HSE06 suits metals poorly, so its formation energies that rest on metallic Pt are less sure, though the levels don't rest on that. In HSE06, r²SCAN+rVV10 and rev-vdW-DF2 that metal has a cohesion of about 4.9, 6.1 and 5.9 eV an atom.", "At the charge +2, r²SCAN+rVV10 didn't hold a further hole at the defect.", "At the charge -2, r²SCAN+rVV10 didn't hold a further electron at the defect."], "host_values": {"lattice_constants_Å": {"HSE06": [3.692], "r²SCAN+rVV10": [3.684], "rev-vdW-DF2": [3.719]}, "bonds_in_HSE06_Å": {"Pt–Se": [2.5]}, "band_gap_eV": {"HSE06": 1.98, "screened hybrid": 2.47, "r²SCAN+rVV10": 1.57, "rev-vdW-DF2": 1.3, "r²SCAN+rVV10 with spin–orbit coupling": 1.4, "G₀W₀ from r²SCAN, on HSE06's structure": 2.35}, "valence_band_from_the_vacuum_eV": {"HSE06": -6.13, "screened hybrid": -6.44, "r²SCAN+rVV10": -5.95, "rev-vdW-DF2": -5.86, "r²SCAN+rVV10 with spin–orbit coupling": -5.75}, "static_screening_length_in_r²SCAN+rVV10_Å": 45.9, "formation_energy_eV_per_formula_unit": {"HSE06": -1.55, "r²SCAN+rVV10": -1.06, "rev-vdW-DF2": -0.88}}, "formation_energy_when_neutral_eV": {"from α-S, H₂ gas and solid Se (P3_121)": {"HSE06": 0.73, "r²SCAN+rVV10": 0.7, "rev-vdW-DF2": 0.7}, "on the two limits": "They are lower bounds, since a guest's own compounds with the host's elements may form first, which can raise them by several eV.", "Pt-rich, with S from α-S and H from H₂ gas": {"HSE06": -0.04, "r²SCAN+rVV10": 0.17, "rev-vdW-DF2": 0.26}, "Se-rich, with S from α-S and H from H₂ gas": {"HSE06": 0.73, "r²SCAN+rVV10": 0.7, "rev-vdW-DF2": 0.7}}, "charge_with_the_Fermi_level_at_mid_gap": {"HSE06": "+1 or 0", "screened hybrid": "+1 or 0", "r²SCAN+rVV10": "+1 or 0", "rev-vdW-DF2": "+1 or 0"}, "charges_stable_within_the_gap": {"HSE06": [1, 0, -1], "screened hybrid": [1, 0, -1]}, "charge_transition_levels": [{"transition": "(+1/0)", "from_the_vacuum_eV": {"HSE06": -5.16, "screened hybrid": -5.21, "r²SCAN+rVV10": -5.18, "rev-vdW-DF2": -5.19, "r²SCAN+rVV10 with spin–orbit coupling": -5.18}, "above_the_valence_band_eV": {"HSE06": 0.97, "screened hybrid": 1.24, "r²SCAN+rVV10": 0.77, "rev-vdW-DF2": 0.67, "r²SCAN+rVV10 with spin–orbit coupling": 0.57}, "below_the_conduction_band_eV": {"HSE06": 1.01, "screened hybrid": 1.24, "r²SCAN+rVV10": 0.81, "rev-vdW-DF2": 0.63, "r²SCAN+rVV10 with spin–orbit coupling": 0.82}}, {"transition": "(0/-1)", "from_the_vacuum_eV": {"HSE06": -4.57, "screened hybrid": -4.64, "r²SCAN+rVV10": -4.66, "rev-vdW-DF2": -4.78, "r²SCAN+rVV10 with spin–orbit coupling": -4.65}, "above_the_valence_band_eV": {"HSE06": 1.57, "screened hybrid": 1.8, "r²SCAN+rVV10": 1.29, "rev-vdW-DF2": 1.08, "r²SCAN+rVV10 with spin–orbit coupling": 1.1}, "below_the_conduction_band_eV": {"HSE06": 0.41, "screened hybrid": 0.67, "r²SCAN+rVV10": 0.28, "rev-vdW-DF2": 0.22, "r²SCAN+rVV10 with spin–orbit coupling": 0.3}}], "agreement_of_the_methods": "HSE06, r²SCAN+rVV10 and rev-vdW-DF2 agree on the sign of the formation energy from the elements, and span 0.03 eV, or 4% of the largest. HSE06, screened hybrid, r²SCAN+rVV10 and rev-vdW-DF2 agree on its charge at mid-gap, though a level lies close to there. From the vacuum, the 4 functionals' (+1/0) levels span 0.05 eV, or 3% of HSE06's gap. From the vacuum, the 4 functionals' (0/-1) levels span 0.21 eV, or 11% of HSE06's gap.", "states": [{"charge": 1, "method": "HSE06", "net_spin_μB": 0, "structure": "One S lies 0.25 Å inwards from a site of Se, with 1 H at 1.35 Å and 3 Pt at 2.38 Å. One H lies 1.10 Å outwards from a site of Se, with 1 S at 1.35 Å.", "Bader_charges_e": ["S -0.11", "H +0.06"], "one_electron_levels_in_the_gap_eV": {"HSE06": ["1.85: empty, 54% on Se, 40% on Pt"], "r²SCAN+rVV10 with spin–orbit coupling": ["1.23 (×2): empty"]}, "charge_correction_eV": 0.77, "nearest_atoms": ["S 0.00 0.00 1.04", "H 0.00 0.00 2.40", "Pt 0.00 -2.14 0.00", "Pt 1.85 1.07 0.00", "Pt -1.86 1.07 0.00", "Se 1.87 -1.08 -1.34", "Se -1.87 -1.08 -1.33", "Se 0.00 2.16 -1.34", "Se -1.85 3.20 1.31", "Se 1.84 -3.20 1.31", "Se 3.69 0.00 1.31", "Se 1.84 3.20 1.31", "Se -1.85 -3.20 1.31", "Se -3.69 0.00 1.31"]}, {"charge": 0, "method": "HSE06", "net_spin_μB": 1, "structure": "One S lies 0.13 Å outwards and 0.34 Å sideways from a site of Se, with 1 H at 1.36 Å and 2 Pt at 2.40 Å. From it, that site's other neighbours are 1 Pt at 2.98 Å. One H lies 1.04 Å outwards and 1.34 Å sideways from a site of Se, with 1 S at 1.36 Å.", "largest_moments_μB": ["Se 0.38", "Pt 0.36"], "Bader_charges_e": ["S -0.11", "H +0.00"], "one_electron_levels_in_the_gap_eV": {"HSE06": ["0.46: up, filled, 62% on Se, 33% on Pt", "1.73: down, empty, 53% on Se, 40% on Pt"], "r²SCAN+rVV10 with spin–orbit coupling": ["0.42: filled", "1.11: empty"]}, "nearest_atoms": ["S -0.43 0.25 1.48", "H 0.43 -0.25 2.39", "Pt -0.67 -1.71 0.12", "Pt 1.15 1.44 0.12", "Pt -2.65 1.53 -0.06", "Se 3.03 0.39 1.37", "Se 1.18 -2.82 1.38", "Se -2.51 -0.64 -1.22", "Se -0.70 2.49 -1.22", "Se 1.16 -0.67 -1.23", "Se 1.10 3.61 1.37", "Se -2.57 -2.76 1.37", "Se -2.63 3.61 1.26", "Se -4.44 0.47 1.26", "Pt 3.00 -1.73 0.06"], "next_states_found": [{"higher_by_eV": {"HSE06": 0.08}, "net_spin_μB": 1, "structure": "One S lies 0.22 Å outwards and 0.55 Å sideways from a site of Se, with 1 H at 1.39 Å and 2 Pt at 2.39 Å. From it, that site's other neighbours are 1 Pt at 3.23 Å. One H lies 0.10 Å outwards and 0.83 Å sideways from a site of Se, with 1 S at 1.39 Å."}]}, {"charge": -1, "method": "HSE06", "net_spin_μB": 0, "structure": "One S lies 0.18 Å outwards and 0.58 Å sideways from a site of Se, with 1 H at 1.57 Å and 2 Pt at 2.37 Å. From it, that site's other neighbours are 1 Pt at 3.24 Å. One H lies 0.26 Å inwards and 0.92 Å sideways from a site of Se, with 1 S at 1.57 Å and 1 Pt at 1.73 Å.", "Bader_charges_e": ["S -0.33", "H +0.15"], "one_electron_levels_in_the_gap_eV": {"HSE06": ["0.74: filled, 56% on Se, 23% on Pt, 13% on S, 8% on H"], "r²SCAN+rVV10 with spin–orbit coupling": ["0.59 (×2): filled"]}, "charge_correction_eV": 0.74, "nearest_atoms": ["S 0.65 -0.38 1.54", "H -0.65 0.38 1.07", "Pt -1.80 1.04 -0.03", "Pt 0.24 -2.23 0.12", "Pt 2.05 0.91 0.12", "Se 0.17 1.96 -1.18", "Se -1.61 -1.13 -1.18", "Se -1.79 3.13 1.26", "Se -3.61 -0.02 1.26", "Se 2.05 -1.19 -1.24", "Se 2.08 -3.33 1.37", "Se 3.93 -0.13 1.37", "Se 1.98 3.08 1.37", "Se -1.68 -3.25 1.37"], "next_states_found": [{"higher_by_eV": {"HSE06": 0.16}, "net_spin_μB": 0, "structure": "One S lies 0.16 Å outwards and 0.37 Å sideways from a site of Se, with 1 H at 1.37 Å and 2 Pt at 2.40 Å. From it, that site's other neighbours are 1 Pt at 2.99 Å. One H lies 0.95 Å beyond the sheet's outer plane of atoms, leaning from its nearest atom, with 1 S at 1.37 Å. Of the host's atoms, these have drawn apart: Pt–Se from 2.50 to 2.98 Å."}]}], "lowest_neutral_shapes_of_the_search": [{"method": "r²SCAN+rVV10, roughly, in the small cell", "above_the_lowest_eV": 0.0, "net_spin_μB": 1, "structure": "One S lies 0.08 Å outwards and 0.30 Å sideways from a site of Se, with 1 H at 1.37 Å and 2 Pt at 2.41 Å. From it, that site's other neighbours are 1 Pt at 2.92 Å. One H lies 1.00 Å outwards and 1.31 Å sideways from a site of Se, with 1 S at 1.37 Å."}, {"method": "r²SCAN+rVV10, roughly, in the small cell", "above_the_lowest_eV": 0.05, "net_spin_μB": 1, "structure": "One S lies 0.18 Å outwards and 0.51 Å sideways from a site of Se, with 1 H at 1.42 Å and 2 Pt at 2.40 Å. From it, that site's other neighbours are 1 Pt at 3.17 Å. One H lies 0.89 Å sideways from a site of Se, with 1 S at 1.42 Å and 1 Pt at 1.91 Å."}], "run_times": ["r²SCAN+rVV10 single point in our DFT code (36 atoms): 16 s on 4 vCPUs (AMD EPYC).", "r²SCAN+rVV10 rough relaxations of the search, up to eight in turn, in our DFT code, 17 runs (37 atoms): 72 to 1,323 s each on 4 vCPUs (AMD EPYC, Intel Xeon).", "relaxations with a learned potential, and not DFT (37 atoms): 5 s on one shared H100.", "relaxations with the learned potential PET-MAD, and not DFT (37 atoms): 86 s on 16 vCPUs (AMD EPYC).", "r²SCAN+rVV10 single point in our DFT code, 5 runs (75 to 76 atoms): 33 to 267 s each on 16 vCPUs (AMD EPYC, Intel Xeon).", "r²SCAN+rVV10 relaxation in our DFT code, 9 runs (76 atoms): 118 to 736 s each on 16 vCPUs (AMD EPYC, AMD EPYC 9755, Intel Xeon).", "HSE06 single point in our DFT code (75 atoms): 195 s on 16 vCPUs (AMD EPYC).", "HSE06 relaxation in our DFT code, 4 runs (76 atoms): 136 to 961 s each on 16 vCPUs (AMD EPYC, Intel Xeon).", "HSE06 relaxation in our DFT code, 4 runs (76 atoms): 14 to 31 s each on one H100.", "HSE06 search for a lower electronic state in our DFT code, 4 runs (76 atoms): 33 to 51 s each on one H100.", "r²SCAN+rVV10 search for a lower electronic state in our DFT code, 4 runs (76 atoms): 211 to 576 s each on 16 vCPUs (Intel Xeon).", "screened hybrid single point in our DFT code (75 atoms): 23 s on one H200.", "screened hybrid single point with a search for a lower electronic state in our DFT code, 3 runs (76 atoms): 38 to 81 s each on one H100.", "rev-vdW-DF2 single point in our DFT code (75 atoms): 33 s on 16 vCPUs (AMD EPYC).", "rev-vdW-DF2 relaxation with a search for a lower electronic state in our DFT code, 3 runs (76 atoms): 54 to 877 s each on 16 vCPUs (AMD EPYC, Intel Xeon).", "r²SCAN+rVV10 spin–orbit single point in our DFT code (75 atoms): 12 s on one H100.", "r²SCAN+rVV10 spin–orbit single point with a search for a lower electronic state in our DFT code, 3 runs (76 atoms): 21 to 30 s each on one H100."]}